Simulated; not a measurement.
{"formula": "CoSc6Br10", "space_group": "P-1", "property": "relaxed structure and formation energy", "method": {"name": "r²SCAN+rVV10", "program": "dft"}, "notes": ["A learned potential took the relaxation's first steps, and DFT finished it. No distortion of lower symmetry was looked for, except any that an order of spins or orbitals brings, so the crystal may be unstable against one.", "The hull is built from a list of measured and predicted phases of these elements, in the same method. Most of those were relaxed by a learned potential and then loosely by DFT, which in a few left the potential's cell as it was.", "In our tests the cohesive energies of 22 transition metals missed by 0.4 eV per atom on average, and a compound carries its elements' errors in proportion.", "A label such as Sc1 counts that element's sites, in the structure's order.", "Our list of phases has no other structure of this formula, so none was compared.", "Its gap is called direct or indirect in the zone of the magnetic cell, which is twice as large as the crystal's primitive cell and folds its bands.", "r²SCAN+rVV10 can choose the wrong magnetic order, or give one to a crystal that really has none."], "caution": "Some of these results are doubtful; see the notes after them.", "values": {"formation_energy_eV_per_atom": -1.656, "energy_above_hull_meV_per_atom": 3, "cohesive_energy_eV_per_atom": 4.31, "band_gap_eV": 0.44, "gap_is_direct": false, "least_direct_gap_eV": 0.48, "density_g_per_cm3": 4.24, "volume_Å3_per_atom": 25.99, "magnetic_order": "antiferromagnetic", "kind_of_order_is_decided_in_this_method": false, "net_moment_μB_per_formula_unit": 0.0, "dimensions_of_bonding": 3, "is_polar": false, "nearest_neighbours_Å": {"Co–Sc": 2.33, "Sc–Br": 2.61}, "neighbours": {"Co": "6 Sc (2 at 2.33, 2 at 2.46 and 2 at 2.47 Å) [octahedron]", "Sc1, Sc2 and Sc3": "1 Co at 2.33 to 2.47 Å, 5 Br at 2.61 to 2.95 Å and 4 Sc at 3.31 to 3.55 Å", "Br1, Br2 and Br3": "3 Sc at 2.72 to 2.95 Å", "Br4": "2 Sc at 2.61 and 2.66 Å (78° apart)", "Br5": "4 Sc at 2.80 to 2.85 Å"}, "lowest_mixture_of_other_formulas": [{"formula": "CoSc7Br12", "space_group": "R-3", "share_of_atoms": 0.98, "formation_energy_eV_per_atom": -1.686, "structure_is_from": "the Materials Project"}, {"formula": "ScCo", "space_group": "Pm-3m", "share_of_atoms": 0.02, "formation_energy_eV_per_atom": -0.293, "structure_is_from": "the Materials Project"}], "energy_above_that_mixture_meV_per_atom": 3}, "structure": {"cell": {"a": 6.779, "b": 8.446, "c": 8.586, "alpha": 107.75, "beta": 97.11, "gamma": 104.74}, "sites": [["Co", "1a", 0, 0, 0], ["Sc", "2i", 0.0293, 0.719, 0.9169], ["Sc", "2i", 0.1169, 0.0423, 0.7519], ["Sc", "2i", 0.3601, 0.1317, 0.173], ["Br", "2i", 0.0881, 0.3706, 0.8214], ["Br", "2i", 0.2081, 0.7361, 0.6492], ["Br", "2i", 0.2631, 0.0895, 0.4623], ["Br", "2i", 0.3523, 0.4541, 0.2738], ["Br", "2i", 0.4523, 0.8153, 0.0908]], "relaxed_in": "r²SCAN+rVV10", "before_relaxation": {"source": "a guess, made by putting other elements into another crystal's structure, and relaxing or resizing it with learned potentials", "space_group": "P-1", "cell": {"a": 6.831, "b": 8.613, "c": 8.647, "alpha": 107.26, "beta": 96.69, "gamma": 104.44}, "sites": [["Co", "1a", 0, 0, 0], ["Sc", "2i", 0.0333, 0.7105, 0.9133], ["Sc", "2i", 0.1158, 0.0421, 0.764], ["Sc", "2i", 0.3507, 0.1302, 0.1717], ["Br", "2i", 0.0926, 0.3698, 0.8245], ["Br", "2i", 0.2168, 0.7429, 0.6548], ["Br", "2i", 0.254, 0.0825, 0.4548], ["Br", "2i", 0.3439, 0.4492, 0.275], ["Br", "2i", 0.4571, 0.8192, 0.0912]]}}, "notes_on_the_results": {"notes": ["Through its 5 Br, Sc1 shares edges with 2 Sc, and corners with 6 Sc (Sc–Br–Sc 76 to 175°). Through its 5 Br, Sc2 shares edges with 2 Sc, and corners with 7 Sc (Sc–Br–Sc 77 to 175°). Through its 5 Br, Sc3 shares edges with 3 Sc, and corners with 5 Sc (Sc–Br–Sc 76 to 174°). That count leaves out Co.", "The formation energy is relative to ferromagnetic fcc Co (lower in r²SCAN+rVV10 than its usual form), hcp Sc (ferromagnetic in r²SCAN+rVV10, unlike the real metal; the moments lower that metal by about 40 meV per Sc atom) and solid Br₂.", "The magnetic order is undecided, since the lowest states are too close to rank with confidence.", "The gap depends on the order: in r²SCAN+rVV10 and on the same k-points, another state, with a net moment of 1.0 μB per formula unit, has a gap that is 0.09 eV narrower.", "In r²SCAN+rVV10, a gap as narrow as this crystal's is often half the real one, or less."], "on_the_method": {"known_error": "On compounds with a large volume per atom in our tests, it missed measured formation enthalpies by 0.06 eV per atom and volumes by 1.7% on average. Its competing phases and elements may have used any of our builds. Put on one zero, their energies agreed within 0.13 meV per atom in nine of ten, but about one magnetic run in fifty ended in another state."}}, "run_times": {"relaxation_and_ground_state": ["The learned potential PET-OMat, first guess at the structure, which DFT may not use (17 atoms): 9 s on 4 vCPUs (AMD EPYC).", "r²SCAN+rVV10 single point, 25 runs: from 5 s (17 atoms, 36 k-points, light settings) to 1.9 min (34 atoms, 24 k-points, spin-polarised, light settings) on 16 vCPUs, summing to 11 min.", "r²SCAN+rVV10 relaxation (17 atoms, 96 k-points, spin-polarised, 8 steps): 63 s on 16 vCPUs (AMD EPYC).", "r²SCAN+rVV10 single point with band energies, 2 runs (34 atoms, 48 k-points, spin-polarised): 2.7 min (bands at 59 k-points) and 4.0 min (bands at 108 k-points) on 16 vCPUs.", "Together these used 4.9 vCPU-hours."]}}